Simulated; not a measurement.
{"formula": "MgPd2Al5", "space_group": "Immm", "property": "orbital make-up of the electronic states", "method": {"name": "r²SCAN, with Löwdin's projections of the states", "program": "our DFT code", "known_error": "In our tests on 61 crystals, our DFT code and VASP agreed within 0.05 eV on a centre and 1 point on a share nine times in ten, but another choice of orbitals often changes a share by 10 to 60% of itself, and typically moves a centre by 0.1 eV, or by 0.3 for an early metal's d and 0.7 for a metal's p."}, "notes": ["Our DFT code projects the states on free atoms' orbitals, made orthogonal by Löwdin's method, and our own script averages over energy, so counts and shares are approximate.", "A shell's centre is the mean energy of the middle 80% of its filled states, over all its element's atoms, and its marks are the means around their 10% and 90% points. Its count includes its share of the bonds, so a formally empty shell has one too.", "Energies are from the Fermi level, and states are counted down to −12 eV, or −17 for Al 3p. A shell may have gaps between its marks, so its centre is a mean and needn't be a level. Weight in a distant band can pull a mark far out, and the centre too.", "Densities of states are of both spins, and are converged to about 5%, except beside narrow peaks and in dips. Those at the Fermi level are averaged over about 0.1 eV, so beside a steep edge they take in its tail.", "The rest of the states lies in shells that aren't named, such as most elements' outer s, or in no orbital, as between the atoms. Most metals' empty p shells aren't projected on, so their neighbours' counts and shares take in part of that weight."], "caution": "The crystal's structure or ground state is in some doubt; see the notes after the results.", "structure": {"cell": {"a": 3.815, "b": 7.935, "c": 9.038}, "sites": [["Mg", "2a", 0, 0, 0], ["Pd", "4j", 0.5, 0, 0.2291], ["Al", "2d", 0.5, 0, 0.5], ["Al", "8l", 0, 0.1846, 0.3444]], "relaxed_in": "r²SCAN", "starting_structure": "a calculated one from the Alexandria database"}, "values": {"filled_shells": {"Pd 4d": {"electrons_per_atom": 9.4, "centre_eV": -4.38, "lower_mark_eV": -5.6, "upper_mark_eV": -2.7}, "Al 3p": {"electrons_per_atom": 2.3, "centre_eV": -3.82, "lower_mark_eV": -7.9, "upper_mark_eV": -0.7}}, "states_at_the_fermi_level_per_eV_per_atom": 0.36, "mean_states_per_eV_per_atom_in_ranges_from_the_fermi_level": {"−1.5 to 0 eV": 0.34, "−0.3 to 0 eV": 0.34, "0 to 0.3 eV": 0.34, "0 to 1.5 eV": 0.29}, "shares_at_the_fermi_level_percent": {"Al 3p": 55, "Pd 4d": 12, "the rest": 33}, "states_at_the_fermi_level_per_eV_per_atom_of_its_element": {"Pd 4d": 0.17, "Al 3p": 0.32}}, "ground_state": {"method": "r²SCAN", "program": "our DFT code", "energy_above_hull_meV_per_atom": 71, "magnetic_order": "none"}, "notes_on_the_results": {"notes": ["Within 1.5 eV of the Fermi level the density of states, per eV and atom and averaged over about 0.1 eV, is highest (0.37) at the lower end of that range. Within 1.5 eV of the Fermi level it is lowest (0.25) at +1.20 eV.", "The remaining notes are on the crystal's structure and ground state.", "Started from a learned potential's guess instead, DFT relaxes the crystal into another form, with space group Immm and 16.21 Å³ per atom, which is 8 meV per atom lower, and which the energy above the hull doesn't count."]}, "run_times": {"this_property": ["Our DFT code, r²SCAN single point with density of states (8 atoms, 10×10×10 k-mesh, 19×19×19 k-mesh for the density of states): 32 s on 16 vCPUs (AMD EPYC)."]}}